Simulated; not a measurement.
{"material": "amorphous Sn₄₃Ge₂₉In₂₈ oxide", "nominal_atomic_percent": {"Ge": 10.14, "In": 9.79, "O": 65.03, "Sn": 15.03}, "how_its_cells_were_made": "The learned potential PET-MAD-S 1.6 cooled 6 melts of about 101 atoms (starting temperature 3400 to 4000 K) at 74 to 89 K/ps, with its pressure corrected to DFT's, to 45% of their starting temperature, and then to 300 K in a few ps. VASP, in r²SCAN+rVV10 without spin, then relaxed each glass's atoms and volume at 0 K. Springs kept the hot anions from pairing. So fast a quench leaves more disorder than a real glass has, and the composition may really crystallise or unmix.", "cell": "Number 2 of 6. One cell's values scatter about the glass's.", "atoms_in_the_cell": {"Ge": 10, "In": 10, "O": 65, "Sn": 15}, "structure": {"method": "A learned potential's quench, last relaxed in r²SCAN+rVV10 by our DFT code.", "cubic_cell_side_angstrom": 10.705, "positions_angstrom": {"Ge": [[6.8, 2.02, 1.25], [1.99, 9.53, 2.0], [8.13, 5.51, 6.85], [0.52, 1.8, 1.71], [6.15, 8.74, 2.3], [9.65, 4.17, 3.43], [9.1, 0.64, 10.2], [0.2, 8.06, 10.41], [3.62, 4.35, 3.03], [6.02, 9.89, 10.55]], "In": [[9.35, 9.78, 2.33], [7.58, 4.71, 9.86], [6.46, 0.54, 7.65], [10.08, 3.35, 7.83], [8.29, 8.4, 8.48], [0.27, 0.07, 7.83], [3.31, 6.82, 0.83], [6.4, 2.64, 5.0], [3.35, 9.34, 8.38], [7.98, 8.92, 5.14]], "O": [[4.94, 10.5, 9.27], [9.84, 9.76, 9.42], [9.55, 8.2, 0.84], [8.35, 10.69, 3.86], [8.11, 3.97, 8.01], [3.64, 7.67, 9.66], [10.21, 7.36, 8.88], [2.31, 7.75, 2.42], [7.14, 4.94, 5.56], [0.02, 2.0, 6.36], [4.62, 5.63, 2.2], [10.12, 10.18, 5.87], [9.89, 1.56, 8.91], [0.72, 4.39, 9.03], [3.59, 2.95, 9.0], [10.28, 0.41, 0.97], [8.4, 1.86, 0.58], [2.25, 0.52, 5.29], [2.01, 6.2, 7.08], [8.8, 3.1, 4.53], [2.97, 5.54, 4.5], [5.48, 0.8, 1.05], [0.58, 7.46, 5.0], [1.51, 9.18, 0.25], [10.18, 3.39, 1.91], [6.03, 9.28, 3.96], [3.54, 10.02, 2.9], [8.85, 7.38, 6.48], [5.05, 4.08, 4.2], [8.07, 5.09, 2.99], [3.07, 8.51, 5.15], [6.78, 2.64, 2.81], [4.92, 1.16, 4.18], [6.58, 8.32, 9.72], [7.29, 6.37, 8.23], [9.13, 5.43, 0.28], [1.05, 6.59, 0.24], [10.37, 5.84, 2.62], [7.44, 0.13, 9.6], [2.45, 3.18, 6.65], [7.3, 9.69, 1.32], [2.1, 5.01, 2.1], [5.42, 2.31, 7.02], [0.65, 9.58, 3.18], [2.26, 0.47, 8.32], [6.71, 7.06, 2.16], [2.07, 0.71, 1.66], [4.91, 8.84, 1.04], [7.33, 9.49, 7.0], [4.64, 8.03, 7.27], [2.8, 2.78, 3.55], [0.51, 4.32, 4.41], [4.47, 10.58, 6.75], [1.23, 8.87, 7.25], [4.4, 5.41, 7.58], [9.94, 5.19, 6.74], [4.13, 3.13, 1.61], [5.67, 5.53, 10.22], [1.27, 2.76, 0.42], [0.24, 1.56, 3.56], [2.98, 5.08, 10.27], [8.77, 8.05, 3.42], [5.48, 6.98, 4.9], [7.7, 1.43, 6.16], [6.35, 3.08, 10.55]], "Sn": [[0.18, 7.0, 6.96], [9.32, 1.24, 5.01], [0.62, 4.64, 0.47], [4.31, 10.07, 4.82], [4.52, 3.85, 10.53], [2.59, 4.64, 8.25], [1.21, 9.43, 5.16], [3.92, 1.29, 2.42], [5.33, 6.92, 8.79], [6.23, 5.62, 3.71], [1.35, 6.26, 3.57], [3.85, 6.68, 5.97], [1.45, 2.53, 4.96], [3.59, 1.67, 7.41], [8.72, 6.69, 1.89]]}}, "density": {"method": "The volume that VASP's r²SCAN+rVV10 gave after the learned potential's quench.", "known_error": "It was 4% from the measured density (root mean square) in 45 oxide glasses and dense films.", "g_per_cm3": 6.36}, "thermal_conductivity": {"method": "Calculated by the harmonic theory of Allen and Feldman, in r²SCAN+rVV10 without spin, by our plane-wave PAW DFT code. That relaxed the cell's atoms again at its volume, to 0.003 eV/Å, and found its force constants by perturbation theory, at 500 eV and Γ. They were interpolated to 4×4×4 wavevectors, with the long-ranged forces of the Born charges. A mode's diffusivity sums its couplings to the others by the heat flux, and we gave that sum's delta function a Gaussian's standard deviation of 1.1 meV, which is four spacings of the lower half of the modes. The modes have Bose–Einstein statistics, and the structure is frozen at every temperature. Anharmonicity, the long free paths of sound waves, any electrons' heat and a film's interfaces are left out.", "known_error": "It usually reads low, and it failed its check on films. For about 55 bulk oxide glasses at room temperature, it gave a median 0.8 of the measured value, and 0.65 to 1.1 for eight in ten. About a quarter of those were measured as diffusivities, which we multiplied by our own heat capacities. For 19 oxide and nitride films the median was 0.8 too, but that range was 0.5 to 1.6, and it predicted the changes between one laboratory's films no better than assuming none. In–Zn and In–Ga–Zn oxides read 0.45 to 0.75, and no oxide of Hf or Zr could be checked. Other temperatures are nearly unchecked, and the cold values can be much lower still, as Si₃N₄'s was at 100 K.", "at_300_k_w_per_m_k": 0.814, "along_x_y_and_z_at_300_k_w_per_m_k": [0.784, 0.883, 0.775], "by_temperature_w_per_m_k": {"100 K": 0.436, "150 K": 0.583, "200 K": 0.688, "250 K": 0.762, "300 K": 0.814, "400 K": 0.879, "500 K": 0.914, "600 K": 0.936}}, "dielectric_response": {"method": "Perturbation theory in r²SCAN+rVV10 by our DFT code, on a shifted 2×2×2 mesh, with the ions' part from the harmonic modes at Γ. One soft mode can dominate that part in a cell.", "known_error": "These weren't themselves checked against measurements. In 356 oxide cells both constants were a median 2% above those of a method in VASP, whose static constant erred by about 25% against measured oxides. That one was 1.6 to 1.8 times too high for five of nine films with much La or Zr, and only 0.4 to 0.6 of the four highest measured constants, those of Nb₂O₅, SrTa₂O₆, LaLuO₃ and a bismuth borate.", "electronic_dielectric_constant": 4.17, "static_dielectric_constant": 17.7, "mean_born_charges_e": {"Ge": 3.78, "In": 3.38, "O": -2.05, "Sn": 4.11}}, "run_times": ["r²SCAN+rVV10 relaxation, perturbation theory with a field and Allen–Feldman sums in our DFT code (100 atoms): 802 s on 16 vCPUs (AMD EPYC)."]}